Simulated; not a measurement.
{"formula": "CsCl4F", "space_group": "C2/m", "property": "relaxed structure and formation energy", "method": {"name": "r²SCAN+rVV10", "program": "dft"}, "notes": ["The hull is built from a list of measured and predicted phases of these elements, in the same method. Most of those were relaxed by a learned potential and then loosely by DFT, which in a few left the potential's cell as it was.", "A label such as Cl1 counts that element's sites, in the structure's order.", "The formation energy is relative to bcc Cs, Cl₂ molecules and F₂ molecules.", "The gap of a halide in r²SCAN+rVV10 is typically 25 to 35% too narrow, by our tests."], "structure": {"cell": {"a": 9.625, "b": 5.775, "c": 6.96, "beta": 95.41}, "sites": [["Cs", "2a", 0, 0, 0], ["Cl", "4i", 0.1552, 0, 0.5623], ["Cl", "4i", 0.323, 0, 0.7722], ["F", "2b", 0, 0.5, 0]], "relaxed_in": "r²SCAN+rVV10", "before_relaxation": {"source": "a calculated one from the Alexandria database", "space_group": "C2/c", "cell": {"a": 10.225, "b": 5.875, "c": 16.544, "beta": 104.48}, "sites": [["Cs", "4e", 0, 0.087, 0.25], ["Cl", "8f", 0.1224, 0.1132, 0.0598], ["Cl", "8f", 0.1964, 0.4033, 0.8489], ["F", "4e", 0, 0.5837, 0.25]]}}, "values": {"formation_energy_eV_per_atom": -1.094, "energy_above_hull_meV_per_atom": 63, "cohesive_energy_eV_per_atom": 2.25, "band_gap_eV": 2.6, "gap_is_direct": false, "least_direct_gap_eV": 2.67, "density_g_per_cm3": 2.53, "volume_Å3_per_atom": 32.09, "magnetic_order": "none", "dimensions_of_bonding": 3, "is_polar": false, "nearest_neighbours_Å": {"Cl–Cl": 2.07, "Cl–F": 2.22, "Cs–F": 2.89}, "neighbours": {"Cs": "2 F at 2.89 Å (180° apart) and 10 Cl at 3.52 to 4.06 Å", "Cl1": "1 Cl at 2.07 Å and 2 Cs at 3.52 and 4.06 Å", "Cl2": "1 Cl at 2.07 Å, 1 F at 2.22 Å (Cl–Cl–F 179°) and 3 Cs (1 at 3.62 and 2 at 3.64 Å)", "F": "2 Cl at 2.22 Å (180° apart) and 2 Cs at 2.89 Å"}, "lowest_mixture_of_other_formulas": [{"formula": "Cl2", "space_group": "Cmce", "share_of_atoms": 0.333, "formation_energy_eV_per_atom": -0.207, "structure_is_from": "the Materials Project"}, {"formula": "CsCl3", "space_group": "Pnma", "share_of_atoms": 0.333, "formation_energy_eV_per_atom": -1.332, "structure_is_by_analogy": true}, {"formula": "CsClF2", "space_group": "R-3m", "share_of_atoms": 0.333, "formation_energy_eV_per_atom": -1.932, "structure_is_from": "Alexandria"}], "energy_above_that_mixture_meV_per_atom": 63}, "notes_on_the_results": {"notes": ["DFT reaches this structure both by itself and after a learned potential has taken the relaxation's first steps. No distortion of lower symmetry was looked for, except any that an order of spins or orbitals brings, so the crystal may be unstable against one.", "The crystal's relaxation began in space group C2/c with 12 atoms in the primitive cell, and ended within 0.03 Å of the higher symmetry of space group C2/m.", "The strongest bonds, judged by their lengths, form a three-dimensional network, which would be layers without the Cs–Cl bonds of 4.06 Å or more.", "Another structure of this formula, one from Alexandria in space group P-1, lies 2 meV per atom below the crystal, which counts as a tie, and its volume is about 3% smaller.", "No moments survive from a start with parallel spins.", "The band gap is indirect, from the zone-boundary point k = (0, 0, 0.5) to the zone-boundary point k = (1, 0, 0). The least direct gap lies at the zone-boundary point k = (1, 0, 0). Here k is in the reciprocal axes of the conventional cell."], "on_the_method": {"known_error": "On compounds with a large volume per atom in our tests, it missed measured formation enthalpies by 0.06 eV per atom and volumes by 1.7% on average. Its competing phases and elements may have used any of our builds. Put on one zero, their energies agreed within 0.13 meV per atom in nine of ten, but about one magnetic run in fifty ended in another state."}}, "run_times": {"relaxation_and_ground_state": ["The learned potential PET-MAD, first guess at the structure, which DFT may not use (12 atoms): 14 s on 4 vCPUs (AMD EPYC).", "r²SCAN+rVV10 single point, 3 runs (spin-polarised): from 12 s (6 atoms, 48 k-points) to 31 s (12 atoms, 24 k-points) on 4 vCPUs (Intel Xeon), summing to 64 s.", "r²SCAN+rVV10 relaxation, 5 runs: from 6 s (12 atoms, 24 k-points, 2 steps) to 15 s (6 atoms, 192 k-points, 2 steps) on 16 vCPUs, summing to 47 s.", "r²SCAN+rVV10 relaxation, 2 runs: 14 s (6 atoms, 48 k-points, 6 steps) and 18 s (12 atoms, 16 k-points, 4 steps) on 4 vCPUs (Intel Xeon).", "r²SCAN+rVV10 single point with band energies, 2 runs (6 atoms, 48 k-points): 9 s (bands at 25 k-points) and 20 s (bands at 104 k-points) on 4 vCPUs (Intel Xeon).", "Together these used 22 vCPU-minutes."]}}